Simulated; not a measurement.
{"formula": "YPd5Al", "space_group": "P4/mmm", "property": "optical response and colour of a metal", "method": {"name": "r²SCAN", "program": "dft", "known_error": "In our tests on 21 metals, its reflectance near 633 nm missed the measured one by 4 percentage points in the median, but by 19 to 28 in copper, TiN and AuAl₂, and in an earlier test by 38 in VN."}, "notes": ["The spectrum is that of independent particles, without local fields or spin–orbit coupling. The free electrons' damping isn't calculated, but taken as 0.1 eV. The transitions between bands are smeared by 0.1 eV, and their lifetimes, which would smooth peaks and dips, are left out.", "A reflectance is a flat surface's at normal incidence, and the colour is that of its mirror reflection in daylight. They and ε are means over polarisations. The film is free-standing and has that mean ε, and the sunlight is AM1.5G. The sphere is far smaller than the wavelength, and a value for a range is a mean over photon energy.", "The lowest plasmon is taken as the first energy at which ε₁ rises through zero with an ε₂ under 2, or under 5 if that zero is sharp. The strongest peak of energy loss can lie far higher. Over 8 eV ε₁ often grazes zero, so the plasmon can be many eV wide, and another zero could have counted. Its energy hasn't been tested against measurement."], "values": {"unscreened_plasma_energy_of_free_electrons_eV": 4.22, "least_unscreened_plasma_energy_over_polarisations_eV": 4.09, "polarisation_of_plasmon_and_onset": "none, as they are those of the mean ε", "lowest_plasmon_eV": 8.89, "interband_onset_eV": 0.32, "reflectance_percent": {"450 nm": 53, "550 nm": 53, "633 nm": 51, "650 nm": 50}, "permittivity_at_633_nm": {"ε1": 11, "ε2": 22}, "interband_ε2": {"0.5 eV": 14, "0.75 eV": 31, "1 eV": 24, "1.25 eV": 12, "1.5 eV": 11, "2 eV": 22, "3 eV": 15, "5 eV": 7.1}, "colour_CIELAB": {"L*": 78, "a*": -2, "b*": 0, "C*": 2}, "sunlight_absorbed_by_an_opaque_piece_percent": 48, "daylight_through_a_10_nm_film_percent": 19, "width_of_hyperbolic_range_eV": 0.0, "absorption_of_a_small_sphere_in_water_um2_per_um3": {"400 to 700 nm": 12, "700 to 1350 nm": 6.4}, "mean_interband_ε2_from_800_to_2500_nm": 20}, "structure": {"cell": {"a": 4.08, "c": 7.051}, "sites": [["Y", "1a", 0, 0, 0], ["Pd", "1c", 0.5, 0.5, 0], ["Pd", "4i", 0, 0.5, 0.2942], ["Al", "1d", 0.5, 0.5, 0.5]], "relaxed_in": "r²SCAN", "starting_structure": "a calculated one from the Alexandria database"}, "ground_state": {"method": "r²SCAN", "program": "dft", "energy_above_hull_meV_per_atom": 75, "magnetic_order": "none"}, "notes_on_the_results": {"notes": ["The free electrons' plasma energy is 4.22 eV (4.3 across c and 4.1 along c). The mean ε₁ first rises through zero at 1.27 eV, but with an ε₂ of 13 that is too damped to count as a plasmon. The lowest zero that is sharp, or has little loss, is the plasmon at 8.89 eV.", "Up to 8 eV, the mean ε₂ of the transitions between bands has local peaks of 30 at 0.8 eV and 24 at 2.2 eV. It first reaches 1 at 0.32 eV. A clear window, in which it stays under 1 just above the plasmon, is looked for only where the plasmon lies under 5 eV.", "Between 0.5 and 5 eV, a small sphere of it in water absorbs with its most prominent peak at 1.27 eV, where its cross-section for each volume is 9.0 μm² per μm³ and ε is 2.8 + 11i for the polarisation that absorbs most. By 5 eV that cross-section has risen further, to 72. The sphere's plasmon needs ε₁ near −3.5 and a small ε₂.", "From 1.21 eV to 1.41 eV, ε₁ is negative for one polarisation and positive for another, and that is the widest of several such stretches. But to count as hyperbolic it has to be larger in size than ε₂ in both, and no such range is 0.05 eV wide. Within that stretch it comes nearest at 1.29 eV, where ε is 3.8 + 10i across c and −5.3 + 15i along c."]}, "run_times": {"this_property": ["r²SCAN single point with independent-particle optics (7 atoms, 486 k-points, 119 bands, k·p interpolation between the k-points): 64 s on 4 vCPUs (Intel Xeon)."]}}